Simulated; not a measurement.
{"title": "Dissociative adsorption, on bare TiN(100): WCl₅ dissociates at its bond to Cl", "sort": "dissociative adsorption", "process": "Steps of this sort occur in chemical vapour and atomic layer deposition. These molecules and this surface are one of many combinations that were calculated for comparison, and need not be a working process.", "equation": "WCl₅ → WCl₄* + Cl*", "notation": "A star marks what is bound to the surface.", "surface": "bare TiN(100)", "molecules": ["WCl₅, tungsten pentachloride"], "series": [{"series": "on several surfaces: WCl₅ dissociates at its bond to Cl", "what_changes": "the surface", "here": "bare TiN(100)"}, {"series": "on bare TiN(100): MCl₅ dissociates at its bond to Cl", "what_changes": "the central atom M", "here": "W"}], "method": {"slab": "The slab was cut from the bulk crystal, with 4 atomic layers. The lowest 2 are held at the bulk's places. The cell has r²SCAN+rVV10's own lattice constants. For this record DFT relaxed all but the 52 held atoms of the slab's 104 (Ti₅₂N₅₂), in a periodic cell of 10.77 by 10.77 Å at 90° (1.16 nm²) that is 22.5 Å high.", "dft": "Plane-wave PAW DFT in our DFT code, with a cutoff of 510 eV (around which the plane waves fade out), a 3×3 mesh of k-points centred on Γ, Gaussian smearing of 0.2 eV and a dipole correction. Each gas is one molecule in a box, at the same cutoff. Structures were converged on r²SCAN+rVV10's own forces, to 0.03 eV/Å unless a doubt says otherwise, by our optimiser, in which a learned potential only chooses the next point. Each energy is then a single point with a search for lower electronic states, magnetic ones included. The values in rev-vdW-DF2 and RPBE are such single points on r²SCAN+rVV10's structures, and not those methods' own minima or saddles. RPBE has no dispersion term, so can put a state that dispersion binds, as it does a large adsorbed molecule, far too high.", "search": "Paths were searched with the potential PET-MAD (PET-MAD-S 1.6, learned from r²SCAN without spin), with D3(BJ) added. From 8 choices of reacting atoms it relaxed 208 poses with the bonds half made, tried to climb from 32 of them to saddles, and drove the bonds from 20 other starts, and found 23 paths, repeats included. The choices were of these sorts: with the molecule's W brought to an N atom bonded to five Ti, and its Cl to a Ti atom bonded to five N; over one Ti atom; with the molecule's W brought to a Ti atom bonded to five N, and its Cl to a Ti atom bonded to five N; with only the ligand brought to a Ti atom bonded to five N. A second learned potential made 170 further searches for saddles and relaxed 200 poses of the adsorbed gas. The path that is given began as the second potential's proposal. 6 of the lowest paths were then tried in DFT. The record gives one that runs downhill from the gas if there is one, and otherwise the lowest, preferring those without side reactions. Each saddle has a negative curvature in DFT, and was followed down on both sides. A lower path, or another reaction altogether, may exist. Any barrier between the gas and the path's start wasn't searched for in DFT.", "zero_point_terms": "They are harmonic, from the vibrations of 16 atoms at and around the reacting bonds, with all the others held. Each is for r²SCAN+rVV10's own states, and needn't suit a method whose value is between others."}, "known_errors": ["This sort of step missed our check against measurements. Against 10 barriers from the gas to the dissociation of H₂, CH₄ and NH₃ on elemental metals, derived from experiments, r²SCAN+rVV10 was off by 0.34 eV on average (55% of their mean size), and too low in 9. Of 24 differences over 0.3 eV between those cases, r²SCAN+rVV10 had the right sign in 24, and was off by 0.26 eV (35%) on average. Most of the references are for a rigid face, where ours relaxes. That of H₂ on Ru is on the way in from the gas, where ours is a later saddle. No precursor was checked.", "In 97 random steps of this kind, searched with one potential, a second search with twice the tries found a path more than 0.1 eV lower, or one with no barrier, in 16, where barriers averaged 0.9 eV. Three slower ones hadn't ended, and neither search can find a mechanism that wasn't among its routes.", "On our structures, mostly of non-metals, VASP's single points repeated 133 of r²SCAN+rVV10's barriers to 0.008 eV on average (1% of their mean size), and 159 reaction energies to 0.012 eV (1%). A finer k-mesh moved such values by under 0.01 eV on average (under 1%), and by 0.17 eV at most.", "Reactions weren't tested so.", "Energies are electronic ones, extrapolated to no smearing, with no zero-point, thermal or entropy terms and no spin–orbit coupling. They hold for this slab and coverage, and the slab's size wasn't varied for this case."], "doubts": ["Some of these results are doubtful; see the notes after them."], "reacting_bonds": {"site_and_mechanism": "with the molecule's W brought to an N atom bonded to five Ti, and its Cl to a Ti atom bonded to five N", "bonds_to_break": ["W105–Cl107"], "pairs_that_the_search_drew_together": ["W105–N100", "Cl107–Ti90"]}, "outcome": "One saddle was found on the path.", "values": [{"quantity": "barrier", "definition": "The energy of the saddle less that of the path's start.", "eV": {"r²SCAN+rVV10": 0.93, "rev-vdW-DF2": 0.92, "RPBE": 0.94}, "agreement": "The slab's 2 methods with dispersion span 0.01 eV, or 1% of r²SCAN+rVV10's value.", "zero_point_term_to_add_eV": {"r²SCAN+rVV10": -0.01}}, {"quantity": "saddle's energy from the gas", "definition": "The energy of the saddle less that of the reactants apart. It's negative where the saddle lies below the gas's level.", "eV": {"r²SCAN+rVV10": -4.89, "rev-vdW-DF2": -4.26, "RPBE": -2.28}, "agreement": "The slab's 2 methods with dispersion agree on the sign, and span 0.63 eV, or 13% of r²SCAN+rVV10's value. RPBE, without dispersion, has the same sign as r²SCAN+rVV10.", "zero_point_term_to_add_eV": {"r²SCAN+rVV10": 0.03}}, {"quantity": "reverse barrier", "definition": "The energy of the saddle less that of the path's end.", "eV": {"r²SCAN+rVV10": 1.01, "rev-vdW-DF2": 0.99, "RPBE": 0.89}, "agreement": "The slab's 2 methods with dispersion span 0.02 eV, or 2% of r²SCAN+rVV10's value.", "zero_point_term_to_add_eV": {"r²SCAN+rVV10": 0.0}}, {"quantity": "adsorption energy", "definition": "The energy of the path's start less that of the reactants apart. It's negative where the gas binds, before it reacts. Only places near the reacting sites were searched.", "eV": {"r²SCAN+rVV10": -5.82, "rev-vdW-DF2": -5.18, "RPBE": -3.22}, "agreement": "The slab's 2 methods with dispersion agree on the sign, and span 0.64 eV, or 11% of r²SCAN+rVV10's value. RPBE, without dispersion, has the same sign as r²SCAN+rVV10.", "zero_point_term_to_add_eV": {"r²SCAN+rVV10": 0.04}}, {"quantity": "reaction energy", "definition": "The energy of the path's end less that of the reactants apart. It's negative where the step releases energy. The product is the minimum in which this path ends, and may not be the lowest.", "eV": {"r²SCAN+rVV10": -5.9, "rev-vdW-DF2": -5.25, "RPBE": -3.17}, "agreement": "The slab's 2 methods with dispersion agree on the sign, and span 0.65 eV, or 11% of r²SCAN+rVV10's value. RPBE, without dispersion, has the same sign as r²SCAN+rVV10.", "zero_point_term_to_add_eV": {"r²SCAN+rVV10": 0.03}}], "rate_constants": {"about": "log₁₀ of rates in s⁻¹ over one saddle at one site, by harmonic transition-state theory. Each takes its method's energies, and r²SCAN+rVV10's quantum vibrations of the atoms that the zero-point terms cover, with those under 50 cm⁻¹ raised to that. The spread is that of the methods with dispersion. It isn't the whole error, since tunnelling, other paths, anharmonic motion and the other atoms' entropy are left out. None is given where a barrier is too low for the theory, or from a molecule that the method binds by under 3kT. They haven't been checked against measurements, and aren't rates of growth or etching.", "tables": [{"of": "From the path's start over the saddle. The molecule can desorb instead, so this doesn't rank gases by how readily they react.", "rates": [{"celsius": 100, "log10_per_second": {"r²SCAN+rVV10": 0.3, "rev-vdW-DF2": 0.4, "RPBE": 0.1}, "spread_in_decades": 0.1}, {"celsius": 200, "log10_per_second": {"r²SCAN+rVV10": 2.9, "rev-vdW-DF2": 3.1, "RPBE": 2.8}, "spread_in_decades": 0.2}, {"celsius": 300, "log10_per_second": {"r²SCAN+rVV10": 4.6, "rev-vdW-DF2": 4.8, "RPBE": 4.5}, "spread_in_decades": 0.2}, {"celsius": 400, "log10_per_second": {"r²SCAN+rVV10": 5.9, "rev-vdW-DF2": 6.0, "RPBE": 5.8}, "spread_in_decades": 0.1}]}, {"of": "Backwards from the path's end over the saddle.", "rates": [{"celsius": 100, "log10_per_second": {"r²SCAN+rVV10": -1.2, "rev-vdW-DF2": -1.0, "RPBE": 0.5}, "spread_in_decades": 0.2}, {"celsius": 200, "log10_per_second": {"r²SCAN+rVV10": 1.7, "rev-vdW-DF2": 1.9, "RPBE": 3.0}, "spread_in_decades": 0.2}, {"celsius": 300, "log10_per_second": {"r²SCAN+rVV10": 3.6, "rev-vdW-DF2": 3.7, "RPBE": 4.6}, "spread_in_decades": 0.1}, {"celsius": 400, "log10_per_second": {"r²SCAN+rVV10": 4.9, "rev-vdW-DF2": 5.0, "RPBE": 5.8}, "spread_in_decades": 0.1}]}]}, "notes": ["A separate search over sites and conformers found no product of this equation alone that lies more than 0.05 eV below this path's.", "In the potential, 1 of the 23 paths that were found reached the product with no saddle.", "rev-vdW-DF2's values are less sure, since the program warned of the path's start and the saddle (density in vacuum).", "In rev-vdW-DF2 the atoms' moments differ much from r²SCAN+rVV10's in the saddle and the path's end.", "RPBE's values are less sure, since the program warned of the path's start and the saddle (density in vacuum)."], "states": {"about": "All of these are r²SCAN+rVV10's, unless a key names another method. An atom's number is its place in the cell, and a bonded neighbour is any atom within about 1.3 times the sum of the covalent radii, which at a saddle can be a mere contact. Energies count from the surface before the step, with any arriving gas far away. An imaginary wavenumber is from DFT's curvature along a direction that the optimiser's model gave, so its size is a lower limit. Atoms' moments are Hirshfeld's. Where a molecule has no bound empty level, its LUMO is a state of its box. A d band's centre is taken from 10 eV below the Fermi level to 5 eV above. The dipole is the whole cell's, and is positive where its positive end is on top.", "in_order": [{"state": "the surface before the step", "is": "a minimum", "bonded_neighbours_Å": {"Ti90": "N77 2.00, N99 2.12, N100 2.12, N98 2.12, N103 2.12", "N100": "Ti87 2.12, Ti88 2.12, Ti91 2.12, Ti90 2.12, Ti65 2.16"}, "bader_charges_e": {"Ti90": 1.84, "N100": -1.78}, "work_function_eV": 2.79, "d_band_centres_from_the_fermi_level_eV": {"Ti90": 0.6}, "dipole_e_Å": -0.14}, {"state": "the arriving gas", "is": "a molecule of WCl₅", "lengths_Å": {"W105–Cl107": 2.24}, "bonded_neighbours_Å": {"W105": "Cl110 2.23, Cl109 2.23, Cl107 2.24, Cl108 2.31, Cl106 2.31", "Cl107": "W105 2.24"}, "bader_charges_e": {"W105": 2.25, "Cl107": -0.43}, "moments_muB": {"molecule": 1.0, "W105": 0.74}, "homo_lumo_gap_eV": {"r²SCAN+rVV10": 0.53}}, {"state": "the path's start", "is": "a minimum", "energy_eV": -5.82, "lengths_Å": {"W105–Cl107": 2.43, "W105–N100": 2.14, "Cl107–Ti90": 2.42}, "bonded_neighbours_Å": {"Ti90": "N98 2.10, N99 2.13, N103 2.13, N77 2.15, N100 2.16, Cl107 2.42", "N100": "Ti65 2.02, Ti87 2.16, Ti90 2.16, Ti88 2.16, Ti91 2.16, W105 2.14", "W105": "N100 2.14, Cl109 2.36, Cl108 2.43, Cl107 2.43, Cl110 2.43, Cl106 2.43", "Cl107": "Ti90 2.42, W105 2.43"}, "bader_charges_e": {"Ti90": 1.88, "N100": -1.85, "W105": 1.77, "Cl107": -0.62, "sum over the atoms from the gas": -1.29}, "moments_muB": {"cell": 0.82, "Ti90": -0.07, "N100": 0.01, "W105": 1.04, "Cl107": 0.05}, "work_function_eV": 4.94, "dipole_e_Å": -1.55, "other_bonds_since_the_reactants": "Ti87–Cl108, Ti88–Cl110 and Ti91–Cl106 formed"}, {"state": "the saddle", "is": "a saddle", "energy_eV": -4.89, "lengths_Å": {"W105–Cl107": 3.32, "W105–N100": 2.15, "Cl107–Ti90": 2.68}, "imaginary_wavenumber_per_cm": 63, "bonded_neighbours_Å": {"Ti90": "N103 2.12, N98 2.13, N100 2.17, N99 2.20, N77 2.24, Cl107 2.68", "N100": "Ti65 2.04, Ti91 2.14, Ti87 2.16, Ti90 2.17, Ti88 2.18, W105 2.15", "W105": "N100 2.15, Cl109 2.30, Cl106 2.40, Cl110 2.44, Cl108 2.45", "Cl107": "Ti81 2.53, Ti90 2.68"}, "bader_charges_e": {"Ti90": 1.77, "N100": -1.79, "W105": 1.5, "Cl107": -0.67, "sum over the atoms from the gas": -1.57}, "moments_muB": {"cell": 0.6, "Ti90": -0.11, "N100": 0.01, "W105": 0.81, "Cl107": 0.0}, "work_function_eV": 4.79, "dipole_e_Å": -1.45, "other_bonds_since_the_reactants": "Ti81–Cl107, Ti87–Cl108, Ti88–Cl110 and Ti91–Cl106 formed"}, {"state": "the path's end", "is": "a minimum", "energy_eV": -5.9, "lengths_Å": {"W105–Cl107": 5.21, "W105–N100": 1.98, "Cl107–Ti90": 4.05}, "bonded_neighbours_Å": {"Ti90": "N98 2.05, N77 2.12, N103 2.13, N99 2.14, N100 2.19, Cl109 2.48", "N100": "W105 1.98, Ti65 1.99, Ti87 2.18, Ti88 2.18, Ti91 2.19, Ti90 2.19", "W105": "N100 1.98, Cl108 2.39, Cl110 2.39, Cl109 2.39, Cl106 2.42", "Cl107": "Ti81 2.32"}, "bader_charges_e": {"Ti90": 1.87, "N100": -1.76, "W105": 1.55, "Cl107": -0.67, "sum over the atoms from the gas": -1.61}, "moments_muB": {"cell": 0.67, "Ti90": -0.02, "N100": 0.01, "W105": 0.78, "Cl107": 0.0}, "work_function_eV": 4.4, "dipole_e_Å": -1.19, "other_bonds_since_the_reactants": "Ti81–Cl107, Ti87–Cl108, Ti88–Cl110, Ti90–Cl109 and Ti91–Cl106 formed"}]}, "structures": {"about": "Positions in Å of the reacting groups and the atoms that hold them, with the vacuum along +z. The slab is periodic in its plane, so two bonded atoms may be printed a cell apart. The minima and saddles are r²SCAN+rVV10's.", "the path's start": "Ti65 5.38 5.38 10.42; N77 5.80 3.32 10.27; Ti81 8.30 1.65 12.23; Ti87 3.27 4.96 12.42; Ti88 4.96 7.50 12.42; Ti90 5.81 3.27 12.42; Ti91 7.50 5.81 12.42; N98 6.22 1.21 12.32; N99 3.71 2.88 12.33; N100 5.39 5.39 12.45; N103 7.89 3.71 12.33; W105 5.38 5.38 14.59; Cl106 7.75 5.86 14.82; Cl107 5.86 3.02 14.82; Cl108 3.01 4.91 14.82; Cl109 5.38 5.38 16.95; Cl110 4.91 7.75 14.82", "the saddle": "Ti65 5.40 5.37 10.37; N77 5.80 3.32 10.29; Ti81 8.28 1.66 12.37; Ti87 3.27 4.93 12.39; Ti88 4.96 7.52 12.37; Ti90 5.88 3.27 12.53; Ti91 7.48 5.79 12.45; N98 6.17 1.19 12.25; N99 3.73 2.86 12.33; N100 5.38 5.38 12.41; N103 7.92 3.76 12.23; W105 5.59 5.14 14.54; Cl106 7.89 5.78 14.83; Cl107 7.27 2.28 14.60; Cl108 3.19 4.73 14.80; Cl109 5.70 4.38 16.71; Cl110 4.97 7.48 14.81", "the path's end": "Ti65 5.38 5.39 10.39; N77 5.80 3.32 10.27; Ti81 8.32 1.64 12.48; Ti87 3.25 4.97 12.42; Ti88 4.95 7.52 12.42; Ti90 5.81 3.23 12.39; Ti91 7.54 5.82 12.38; N98 6.22 1.21 12.34; N99 3.70 2.88 12.32; N100 5.39 5.38 12.38; N103 7.89 3.72 12.34; W105 5.25 5.45 14.36; Cl106 7.58 5.85 14.86; Cl107 8.56 1.46 14.78; Cl108 2.96 5.02 14.89; Cl109 5.66 3.15 14.87; Cl110 4.85 7.74 14.90"}, "notes_on_the_results": {"doubts": ["The program warned of the electronic state or energy of the path's start (density in vacuum).", "The program warned of the electronic state or energy of the saddle (density in vacuum)."]}, "run_times": ["search for the step's paths with the learned potential PET-MAD and D3(BJ) (110 atoms): 1,684 s on 16 vCPUs (Intel Xeon).", "first guesses at the step's saddles with the learned potential PET-MAD and D3(BJ) (110 atoms): 338 s on 16 vCPUs (AMD EPYC).", "searches for saddles and their ends with a learned potential, and not DFT, 3 runs (110 atoms): 40 to 218 s each on one shared H100.", "turning groups about their bonds, with no energies: 2 s on 4 vCPUs (AMD EPYC).", "relaxations with a learned potential, and not DFT, 2 runs (110 atoms): 30 to 51 s each on one shared H100.", "checks of the proposed structures with the learned potential PET-MAD and D3(BJ), 2 runs (110 atoms): 46 to 110 s each on 8 vCPUs (AMD EPYC).", "r²SCAN+rVV10 relaxation in our DFT code, with the learned potential PET-MAD choosing the steps (104 atoms): 167 s on 16 vCPUs (AMD EPYC).", "r²SCAN+rVV10 single point in our DFT code, with a search for lower electronic states (104 atoms): 756 s on 16 vCPUs (AMD EPYC).", "r²SCAN+rVV10 relaxation of a molecule in our DFT code, with the learned potential PET-MAD choosing the steps (6 atoms): 114 s on 8 vCPUs (AMD EPYC).", "r²SCAN+rVV10 single point of a molecule in our DFT code, with a search for lower electronic states (6 atoms): 55 s on 8 vCPUs (AMD EPYC).", "r²SCAN+rVV10 search for saddles and their ends in our DFT code, with the learned potential PET-MAD choosing the steps (110 atoms): 5,215 s on 32 vCPUs (AMD EPYC).", "r²SCAN+rVV10 single point in our DFT code, with a search for lower electronic states, 8 runs (110 atoms): 259 to 589 s each on 32 vCPUs (AMD EPYC, AMD EPYC 9755, Intel Xeon).", "r²SCAN+rVV10 relaxation in our DFT code, with the learned potential PET-MAD choosing the steps, 5 runs (110 atoms): 359 to 944 s each on 32 vCPUs (AMD EPYC, Intel Xeon).", "search for the lowest product with the learned potential PET-MAD and D3(BJ) (110 atoms): 424 s on 16 vCPUs (AMD EPYC).", "rev-vdW-DF2 single point of a molecule in our DFT code, with a search for lower electronic states (6 atoms): 60 s on 8 vCPUs (AMD EPYC).", "RPBE single point of a molecule in our DFT code, with a search for lower electronic states (6 atoms): 35 s on 8 vCPUs (AMD EPYC).", "rev-vdW-DF2 single point in our DFT code, with a search for lower electronic states (104 atoms): 488 s on 16 vCPUs (AMD EPYC).", "RPBE single point in our DFT code, with a search for lower electronic states (104 atoms): 362 s on 16 vCPUs (AMD EPYC).", "rev-vdW-DF2 single points on 3 structures in our DFT code, with a search for lower electronic states (110 atoms): 861 s on 32 vCPUs (Intel Xeon).", "RPBE single points on 3 structures in our DFT code, with a search for lower electronic states (110 atoms): 1,660 s on 32 vCPUs (Intel Xeon).", "r²SCAN+rVV10 force constants by finite differences in our DFT code, 3 runs (110 atoms): 6,563 to 11,404 s each on 32 vCPUs (AMD EPYC, Intel Xeon).", "r²SCAN+rVV10 force constants by finite differences in our DFT code (6 atoms): 316 s on 8 vCPUs (AMD EPYC).", "r²SCAN+rVV10 force constants by finite differences in our DFT code (104 atoms): 1,981 s on 16 vCPUs (AMD EPYC)."]}